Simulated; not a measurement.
{"material": "amorphous SiO₂/largely crystalline HfO₂ with an oxide layer of 75% Mo and 25% Ti", "family": "dipole layers between amorphous silica and largely crystalline hafnia", "design": {"dopant": "Mo", "codopant": "Ti", "share": 25}, "added_cations_1e14_per_cm2": {"Mo": 5.44, "Ti": 1.81}, "method": "Learned potentials made this structure. NEP89 quenched the two films, and PET-MAD relaxed them, and then, with every mass set to 25 u, melted the middle of the stack at 5000 K, held it at 3200 K for 4.5 ps, cooled it to 1400 K in 9 ps and then to 100 K, and relaxed it. r²SCAN at 500 eV (PAW, Γ point, dipole correction) then relaxed it for up to 12 steps, towards 0.12 eV/Å. Atoms tagged 0 stayed where the potentials put them, and those tagged 2 moved as one body. The undoped stacks' and crystalline oxides' values were calculated beforehand in the DFT code, with the same PAW files. A threshold shift is the vacuum step of a blank, which is the same stack with a layer of HfO₂, less this stack's.", "check_against_measurements": "This method missed its check: for six elements, differences between mean shifts were 0.32 V off, where 0.25 was allowed and predicting no change gives 0.44. That supports a large change's direction, and not its size. The other quantities are unchecked. No measured shift was compared for Mo. Measured with Ti alone, in other stacks: about +0.25 V for 1 nm of its oxide (Maeng et al., Applied Physics Letters 96, 082905, 2010).", "limits": "There is no silicon channel, gate metal or fixed charge, and the layer was put at the interface by hand. The potentials have no explicit long-range electrostatics. PET-MAD's energies favour large dipoles more than r²SCAN's do, so it probably exaggerates differences between layers. The slab's free faces can set its gap. The melt's height is fixed by an assumed volume for each oxide, which the added thickness mostly repeats.", "note": "This is one small glass. Its step scatters from glass to glass by 0.6 to 1.2 V, depending on the layer, so only the mean of many is a prediction. A state's shares are as the DFT code divides it among the atoms, and another division would give other shares.", "zero_of_the_shifts": "The blank only adds HfO₂ to HfO₂, which should shift nothing, yet its vacuum step lies 0.26 ± 0.05 V from that of the stack with no layer, for an unknown cause. So the zero of these shifts is unsure by about that much, and those from the blank were mostly more negative than the measured ones.", "threshold_shift_of_all_cells_V": {"mean": -0.298, "standard_error": 0.073, "cells": 119, "mean_from_the_stack_with_no_layer": -0.015}, "r2SCAN": {"vacuum_step_hafnia_less_silica_eV": -1.199, "slab_gap_eV": 2.122, "highest_filled_state_shares": {"O": 0.94, "Si": 0.0, "Hf": 0.05, "Mo": 0.0, "Ti": 0.0}, "lowest_empty_state_shares": {"O": 0.38, "Si": 0.0, "Hf": 0.04, "Mo": 0.56, "Ti": 0.02}, "threshold_shift_V": 0.192, "largest_force_left_eV_per_angstrom": 0.133, "dopants": {"Mo": {"effective_coordination_number": 4.27, "oxygen_bond_angstrom": 1.826, "share_of_its_oxygens_on_Si": 0.1, "share_of_its_oxygens_on_Hf": 0.62}, "Ti": {"effective_coordination_number": 4.57, "oxygen_bond_angstrom": 1.912, "share_of_its_oxygens_on_Si": 0.0, "share_of_its_oxygens_on_Hf": 0.8}}, "Si_O_Si_bridges": 44, "oxygens_on_one_Si": 7, "O_O_bonds": 0}, "structure_from_the_learned_potentials": {"cell_angstrom": [10.5, 10.5, 30.0], "elements": "O Si O Si O O O O O O Si O Si O O O O Si O Si O O O Si O O Si O O O O Si Si Si O O Si O Si O O O O O O O Si Si Si O Si O Si Si O Si O O O O Si O Si Si O O O O O O Si O O Hf O O Hf Hf Hf Hf O Hf O O Hf O Hf Hf Hf Hf O Hf O O O Hf O O Hf Hf O O O O O O O O O O O Hf Hf O O O O O Hf O Hf Hf O Hf Hf O O O Hf O O O O O O O Hf O O O O O O O Mo Mo O Ti O O O O O O O O O Ti O Mo O O O O O O O O O O O Mo Mo Mo", "tags": "011100111010010010100100011001100000111000110001110100000111101111111011211212222112122221111221122112222122121211212221211211122221121111121211111111111111111111111111111111", "positions_angstrom": [[3.092, 1.121, 7.488], [8.94, 9.808, 9.887], [2.154, 5.821, 12.73], [5.152, 8.973, 12.031], [2.183, 6.984, 5.697], [3.866, 6.94, 7.738], [1.69, 2.255, 9.471], [9.894, 8.668, 9.152], [2.791, 3.426, 11.797], [9.058, 6.115, 8.406], [2.887, 10.113, 10.715], [5.565, 9.463, 7.33], [1.804, 0.98, 8.454], [9.981, 6.404, 10.6], [3.583, 2.873, 5.674], [0.832, 9.074, 6.336], [8.926, 0.926, 9.568], [8.568, 6.41, 6.896], [2.055, 10.131, 9.326], [7.041, 9.083, 7.891], [3.903, 4.361, 7.971], [10.209, 7.395, 14.229], [1.005, 6.893, 8.009], [4.42, 4.039, 6.457], [9.868, 6.897, 6.006], [5.955, 7.602, 11.837], [5.492, 1.25, 11.039], [9.535, 0.22, 5.327], [8.294, 2.97, 7.957], [0.49, 1.756, 11.749], [3.863, 8.862, 11.026], [8.001, 0.454, 5.86], [0.483, 0.132, 6.062], [3.167, 1.306, 5.883], [6.786, 10.088, 5.122], [8.024, 4.979, 6.273], [3.139, 5.177, 11.641], [7.522, 5.584, 11.207], [9.208, 4.952, 11.14], [7.524, 7.674, 7.138], [7.779, 2.079, 5.682], [0.487, 0.898, 7.509], [7.425, 9.176, 9.489], [8.222, 1.933, 14.564], [7.997, 10.326, 7.389], [5.934, 3.531, 6.664], [3.774, 6.914, 6.093], [8.094, 2.343, 9.49], [1.221, 2.888, 10.886], [1.737, 10.046, 11.865], [7.532, 3.424, 6.605], [4.739, 5.303, 11.934], [3.947, 5.738, 8.844], [5.308, 9.598, 5.733], [4.627, 8.132, 5.382], [0.841, 7.464, 6.485], [4.285, 0.281, 5.315], [6.533, 1.877, 9.946], [3.938, 0.894, 10.587], [9.57, 9.889, 11.402], [3.876, 2.681, 12.997], [4.343, 5.45, 5.629], [10.197, 7.035, 9.124], [6.009, 6.095, 11.131], [8.635, 3.498, 10.471], [9.504, 4.954, 12.778], [0.449, 4.241, 10.853], [2.886, 5.596, 10.085], [6.014, 10.328, 11.672], [1.712, 0.873, 5.251], [0.268, 0.197, 12.171], [5.396, 6.042, 9.593], [3.771, 3.088, 22.871], [8.956, 6.53, 20.627], [1.111, 3.623, 14.581], [8.971, 8.335, 24.826], [1.048, 5.655, 17.962], [10.268, 3.084, 24.454], [2.357, 8.336, 23.353], [5.02, 3.084, 24.455], [6.492, 10.084, 23.063], [9.357, 10.125, 20.747], [3.066, 4.655, 16.472], [9.02, 6.583, 22.868], [0.704, 1.796, 18.569], [8.971, 1.337, 24.825], [10.268, 6.583, 24.453], [10.269, 10.083, 24.454], [7.605, 1.334, 23.35], [0.524, 5.476, 13.836], [10.363, 1.213, 21.331], [3.074, 3.032, 20.499], [3.251, 1.537, 16.065], [9.02, 10.083, 22.868], [3.722, 8.337, 24.829], [9.507, 2.922, 20.854], [1.028, 3.141, 20.106], [3.722, 4.841, 24.83], [2.356, 4.837, 23.354], [3.653, 6.582, 20.729], [5.171, 9.02, 21.105], [0.912, 4.834, 24.876], [3.722, 1.337, 24.828], [8.972, 4.836, 24.826], [1.243, 6.586, 23.065], [8.401, 4.726, 21.24], [9.022, 3.084, 22.867], [6.165, 8.333, 24.874], [9.216, 2.191, 18.96], [6.493, 3.084, 23.065], [4.218, 4.24, 19.217], [5.019, 10.083, 24.455], [6.487, 8.492, 19.62], [10.324, 8.255, 20.59], [6.164, 1.334, 24.876], [5.533, 5.357, 20.982], [1.242, 3.084, 23.066], [1.243, 10.086, 23.066], [7.606, 4.834, 23.35], [8.465, 6.9, 16.408], [2.355, 1.336, 23.354], [7.183, 1.326, 18.963], [3.145, 9.906, 19.223], [7.605, 8.335, 23.351], [1.402, 8.579, 19.395], [2.323, 6.674, 19.142], [5.565, 5.347, 17.307], [3.771, 10.085, 22.87], [5.019, 6.583, 24.454], [6.492, 6.584, 23.063], [3.771, 6.587, 22.87], [7.818, 1.406, 21.005], [2.661, 4.874, 21.259], [0.914, 8.334, 24.878], [0.646, 1.497, 16.492], [4.906, 1.532, 20.542], [9.672, 0.728, 15.456], [7.799, 8.337, 21.196], [8.026, 9.96, 19.179], [0.914, 1.334, 24.878], [2.845, 1.893, 18.636], [6.164, 4.833, 24.876], [2.575, 8.303, 21.171], [5.553, 10.303, 18.925], [4.09, 10.43, 20.712], [5.895, 5.061, 19.27], [4.014, 3.671, 14.257], [4.127, 0.84, 17.689], [4.778, 6.31, 14.9], [0.557, 7.76, 17.652], [6.34, 3.709, 15.499], [4.971, 7.142, 19.288], [1.03, 3.663, 17.502], [0.422, 10.351, 19.125], [4.258, 9.883, 16.435], [4.537, 9.288, 13.556], [3.219, 1.278, 13.485], [1.962, 3.044, 15.997], [9.543, 9.399, 16.115], [9.933, 7.607, 15.999], [2.625, 1.094, 21.264], [5.256, 2.386, 12.201], [7.389, 6.571, 19.307], [10.386, 0.241, 13.729], [5.639, 1.868, 17.468], [0.541, 5.914, 15.97], [10.147, 5.651, 19.294], [2.111, 9.63, 14.887], [7.962, 1.164, 16.908], [6.865, 3.598, 19.172], [5.681, 0.972, 14.821], [6.791, 1.984, 15.64], [4.731, 4.878, 15.75], [3.603, 10.378, 14.785]]}, "structure_after_r2SCAN": {"cell_angstrom": [10.5, 10.5, 30.0], "elements": "O Si O Si O O O O O O Si O Si O O O O Si O Si O O O Si O O Si O O O O Si Si Si O O Si O Si O O O O O O O Si Si Si O Si O Si Si O Si O O O O Si O Si Si O O O O O O Si O O Hf O O Hf Hf Hf Hf O Hf O O Hf O Hf Hf Hf Hf O Hf O O O Hf O O Hf Hf O O O O O O O O O O O Hf Hf O O O O O Hf O Hf Hf O Hf Hf O O O Hf O O O O O O O Hf O O O O O O O Mo Mo O Ti O O O O O O O O O Ti O Mo O O O O O O O O O O O Mo Mo Mo", "tags": "011100111010010010100100011001100000111000110001110100000111101111111011211212222112122221111221122112222122121211212221211211122221121111121211111111111111111111111111111111", "positions_angstrom": [[3.092, 1.121, 7.488], [9.02, 9.731, 9.865], [2.491, 5.619, 12.801], [5.34, 8.806, 11.758], [2.183, 6.984, 5.697], [3.866, 6.94, 7.738], [1.703, 2.279, 9.451], [9.945, 8.555, 9.177], [3.096, 3.179, 11.688], [9.058, 6.115, 8.406], [3.056, 9.952, 10.545], [5.565, 9.463, 7.33], [1.804, 0.98, 8.454], [10.118, 6.121, 10.536], [3.583, 2.873, 5.674], [0.832, 9.074, 6.336], [9.06, 0.843, 9.529], [8.568, 6.41, 6.896], [2.095, 10.103, 9.25], [7.041, 9.083, 7.891], [3.903, 4.361, 7.971], [10.562, 7.081, 13.841], [1.005, 6.893, 8.009], [4.42, 4.039, 6.457], [9.868, 6.897, 6.006], [6.166, 7.448, 11.634], [5.658, 1.106, 10.914], [9.535, 0.22, 5.327], [8.294, 2.97, 7.957], [0.789, 1.462, 11.696], [4.103, 8.718, 10.682], [8.001, 0.454, 5.86], [0.483, 0.132, 6.062], [3.167, 1.306, 5.883], [6.786, 10.088, 5.122], [8.024, 4.979, 6.273], [3.308, 4.974, 11.61], [7.536, 5.38, 10.944], [9.095, 4.878, 11.121], [7.524, 7.674, 7.138], [7.779, 2.079, 5.682], [0.487, 0.898, 7.509], [7.494, 9.137, 9.467], [8.593, 1.616, 14.24], [7.997, 10.326, 7.389], [5.934, 3.531, 6.664], [3.774, 6.914, 6.093], [8.247, 2.266, 9.443], [1.468, 2.717, 10.999], [1.942, 9.691, 11.705], [7.532, 3.424, 6.605], [4.924, 5.091, 11.797], [3.947, 5.738, 8.844], [5.308, 9.598, 5.733], [4.627, 8.132, 5.382], [0.841, 7.464, 6.485], [4.285, 0.281, 5.315], [6.695, 1.811, 9.873], [4.093, 0.764, 10.459], [9.686, 9.769, 11.355], [4.069, 2.362, 12.869], [4.343, 5.45, 5.629], [10.241, 6.939, 9.125], [6.062, 5.96, 10.972], [8.963, 3.377, 10.395], [9.344, 4.816, 12.719], [0.844, 4.09, 11.427], [2.949, 5.521, 10.111], [6.189, 10.179, 11.5], [1.712, 0.873, 5.251], [0.513, -0.096, 12.069], [5.439, 6.003, 9.471], [4.339, 2.842, 22.311], [9.475, 6.265, 20.097], [1.318, 3.208, 14.246], [9.539, 8.088, 24.266], [1.524, 5.285, 17.474], [10.836, 2.837, 23.894], [2.925, 8.089, 22.793], [5.588, 2.837, 23.896], [7.06, 9.837, 22.504], [9.879, 9.841, 20.167], [3.402, 4.46, 16.244], [9.588, 6.336, 22.308], [1.186, 1.447, 18.282], [9.539, 1.09, 24.266], [10.836, 6.336, 23.894], [10.837, 9.836, 23.895], [8.173, 1.087, 22.79], [0.671, 5.038, 13.451], [10.939, 0.995, 20.462], [3.603, 2.801, 20.0], [3.599, 1.138, 15.731], [9.588, 9.836, 22.309], [4.29, 8.09, 24.269], [9.999, 2.818, 20.246], [1.574, 2.979, 19.649], [4.29, 4.594, 24.27], [2.924, 4.59, 22.794], [4.183, 6.357, 20.174], [5.658, 8.653, 20.575], [1.48, 4.588, 24.316], [4.29, 1.09, 24.268], [9.539, 4.589, 24.267], [1.811, 6.339, 22.505], [8.8, 4.491, 20.724], [9.59, 2.838, 22.308], [6.733, 8.086, 24.314], [9.679, 2.004, 18.418], [7.061, 2.837, 22.505], [4.782, 3.947, 18.726], [5.587, 9.836, 23.895], [6.995, 8.211, 19.083], [10.838, 7.94, 20.07], [6.732, 1.087, 24.317], [6.064, 5.12, 20.481], [1.81, 2.838, 22.507], [1.811, 9.839, 22.506], [8.174, 4.587, 22.79], [8.753, 6.548, 15.928], [2.923, 1.089, 22.794], [7.608, 1.102, 18.544], [3.63, 9.647, 18.715], [8.173, 8.088, 22.791], [1.889, 8.245, 18.85], [2.822, 6.375, 18.619], [6.043, 5.132, 16.856], [4.339, 9.839, 22.31], [5.587, 6.337, 23.894], [7.06, 6.337, 22.504], [4.339, 6.34, 22.31], [8.38, 1.174, 20.524], [3.231, 4.648, 20.729], [1.481, 8.088, 24.318], [1.074, 1.109, 16.195], [5.525, 1.215, 20.056], [9.993, 0.396, 15.316], [8.318, 8.078, 20.645], [8.498, 9.727, 18.687], [1.481, 1.087, 24.318], [3.325, 1.65, 18.211], [6.732, 4.586, 24.316], [3.085, 8.055, 20.623], [6.016, 10.004, 18.462], [4.636, 10.14, 20.189], [6.439, 4.801, 18.791], [4.071, 3.288, 14.179], [4.552, 0.538, 17.278], [5.073, 5.994, 14.502], [0.943, 7.34, 17.203], [6.534, 3.401, 14.984], [5.496, 6.85, 18.732], [1.418, 3.29, 17.09], [0.862, 9.947, 18.535], [4.668, 9.512, 16.097], [4.705, 8.956, 13.26], [3.428, 0.928, 13.23], [2.301, 2.694, 15.589], [9.854, 9.026, 15.86], [10.244, 7.25, 15.588], [3.186, 0.832, 20.724], [5.488, 2.19, 12.124], [7.928, 6.306, 18.762], [10.719, -0.139, 13.623], [6.018, 1.633, 17.04], [0.76, 5.473, 15.569], [10.663, 5.194, 18.923], [2.379, 9.232, 14.737], [8.27, 0.873, 16.533], [7.398, 3.324, 18.666], [6.027, 0.624, 14.449], [7.106, 1.701, 15.216], [5.044, 4.623, 15.447], [3.848, 10.004, 14.542]]}, "run_times": ["melt and quench of 2 cells with the learned potential PET-MAD, 64 runs (174 atoms): 2,381 to 6,620 s each on 4 vCPUs (AMD EPYC, Intel Xeon).", "r²SCAN relaxation, 127 runs (174 atoms): 99 to 1,526 s each on 16 vCPUs (AMD EPYC, Intel Xeon).", "HSE06 single point, 4 runs (174 atoms): 614 to 946 s each on 16 vCPUs (AMD EPYC, Intel Xeon)."]}